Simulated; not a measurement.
{"formula": "CaSi", "space_group": "Cmcm", "property": "surface energy and work function", "of": {"face": "(0 1 0)", "termination": "Ca, with Si at 0.74 Å beneath it as cut"}, "method": {"name": "r²SCAN on a slab", "program": "dft", "known_error": "In our r²SCAN tests, work functions were 0.2 eV too low on average and up to 0.7 (37 faces of 16 crystals), and five elements' mean surface energies within 21% of measurement; compounds' are untested."}, "notes": ["The surface stress is rough: in our test on one face of a metal, it went from 0.8 to 1.9 N/m with the mesh and the thickness.", "The cut breaks 22.5 Ca–Ca (3.83 Å) and 11.3 Ca–Si (3.13 Å) bonds per nm², for the two new faces together.", "The slab is bare and stoichiometric. A learned potential (PET-OMat) chose its cut and starting positions, from which r²SCAN relaxed it. A reconstruction may have been missed, and no other thickness was tried."], "structure": {"cell": {"a": 4.546, "b": 10.69, "c": 3.902}, "sites": [["Ca", "4c", 0, 0.1383, 0.25], ["Si", "4c", 0, 0.4313, 0.25]], "relaxed_in": "r²SCAN", "starting_structure": "a measured one from the Crystallography Open Database", "slab": {"atoms": 12, "thickness_A": 16.0, "surface_cell": {"a": 3.9, "b": 4.55, "gamma": 90.0}}}, "values": {"surface_energy_J_per_m2": 0.55, "work_function_eV": 1.9, "tensile_surface_stress_averaged_over_directions_N_per_m": 0.8, "outer_atoms_move_out_from_slab_middle_A": {"Ca": -0.07}}, "ground_state": {"method": "r²SCAN", "program": "dft", "energy_above_hull_meV_per_atom": 0, "magnetic_order": "none"}, "run_times": {"this_property": ["The learned potential PET-OMat, first guess at the structure, which DFT may not use (4 atoms): 6 s on 4 vCPUs (Intel Xeon).", "The learned potential PET-OMat, screening and relaxations of candidate slabs, 3 runs (at most 112 atoms): from 30 s (1 face) to 68 s (12 faces) on 16 vCPUs (AMD EPYC), summing to 2.1 min.", "r²SCAN relaxation in a fixed cell (12 atoms, 80 k-points, cell with vacuum, 4 steps): 29 s on 4 vCPUs (Intel Xeon 6975P-C).", "r²SCAN relaxation in a fixed cell, 3 runs (cell with vacuum): from 14 s (16 atoms, 70 k-points, 4 steps) to 95 s (32 atoms, 35 k-points, 5 steps) on 16 vCPUs (AMD EPYC), summing to 2.1 min.", "r²SCAN single point, 4 runs: from 16 s (4 atoms, 2,448 k-points) to 41 s (4 atoms, 2,184 k-points) on 4 vCPUs, summing to 1.8 min.", "r²SCAN single point, 4 runs: from 12 s (8 atoms, 1,190 k-points) to 93 s (32 atoms, 70 k-points, cell with vacuum) on 16 vCPUs (AMD EPYC), summing to 2.4 min.", "Together these used 1.9 vCPU-hours.", "These runs were for 4 cuts of its faces together."]}}